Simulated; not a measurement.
{"formula": "Sc4NiRu2Sn", "space_group": "R-3m", "property": "orbital make-up of the electronic states", "method": {"name": "r²SCAN, with Löwdin's projections of the states", "program": "our DFT code", "known_error": "In our tests on 61 crystals, our DFT code and VASP agreed within 0.05 eV on a centre and 1 point on a share nine times in ten, but another choice of orbitals often changes a share by 10 to 60% of itself, and typically moves a centre by 0.1 eV, or by 0.3 for an early metal's d and 0.7 for a metal's p."}, "notes": ["Our DFT code projects the states on free atoms' orbitals, made orthogonal by Löwdin's method, and our own script averages over energy, so counts and shares are approximate.", "A shell's centre is the mean energy of the middle 80% of its filled states, over all its element's atoms, and its marks are the means around their 10% and 90% points. Its count includes its share of the bonds, so a formally empty shell has one too.", "Energies are from the Fermi level, and states are counted down to −12 eV, or −17 for Sc 3d, Sn 5s and Sn 5p. A shell may have gaps between its marks, so its centre is a mean and needn't be a level. Weight in a distant band can pull a mark far out, and the centre too.", "Densities of states are of both spins, and are converged to about 5%, except beside narrow peaks and in dips. Those at the Fermi level are averaged over about 0.1 eV, so beside a steep edge they take in its tail.", "The rest of the states lies in shells that aren't named, such as most elements' outer s, or in no orbital, as between the atoms. Most metals' empty p shells aren't projected on, so their neighbours' counts and shares take in part of that weight.", "The d shell of Sc is wide enough to take in part of the neighbours' states, so its weight in the filled states and at the Fermi level can be too high.", "These states are calculated without spin–orbit coupling, which would split Sn 5p."], "caution": "The crystal's structure or ground state is in some doubt; see the notes after the results.", "values": {"filled_shells": {"Sc 3d": {"electrons_per_atom": 1.9, "centre_eV": -2.13, "lower_mark_eV": -4.0, "upper_mark_eV": -0.5}, "Ni 3d": {"electrons_per_atom": 8.8, "centre_eV": -2.22, "lower_mark_eV": -3.1, "upper_mark_eV": -1.3}, "Ru 4d": {"electrons_per_atom": 7.5, "centre_eV": -2.12, "lower_mark_eV": -3.4, "upper_mark_eV": -1.2}, "Sn 5s": {"electrons_per_atom": 1.4, "centre_eV": -8.27, "lower_mark_eV": -9.0, "upper_mark_eV": -4.6}, "Sn 5p": {"electrons_per_atom": 3.2, "centre_eV": -3.04, "lower_mark_eV": -4.7, "upper_mark_eV": -0.8}}, "states_at_the_fermi_level_per_eV_per_atom": 0.4, "mean_states_per_eV_per_atom_in_ranges_from_the_fermi_level": {"−1.5 to 0 eV": 0.6, "−0.3 to 0 eV": 0.42, "0 to 0.3 eV": 0.41, "0 to 1.5 eV": 0.69}, "shares_at_the_fermi_level_percent": {"Sc 3d": 37, "Ru 4d": 25, "Ni 3d": 11, "Sn 5p": 7, "Sn 5s": 1, "the rest": 18}, "states_at_the_fermi_level_per_eV_per_atom_of_its_element": {"Sc 3d": 0.3, "Ni 3d": 0.35, "Ru 4d": 0.4, "Sn 5s": 0.046, "Sn 5p": 0.22}}, "structure": {"cell": {"a": 4.621, "c": 22.778}, "sites": [["Sc", "6c", 0, 0, 0.1167], ["Sc", "6c", 0, 0, 0.3692], ["Ni", "3a", 0, 0, 0], ["Ru", "6c", 0, 0, 0.2494], ["Sn", "3b", 0, 0, 0.5]], "relaxed_in": "r²SCAN", "starting_structure": "a calculated one from the Alexandria database"}, "ground_state": {"method": "r²SCAN", "program": "our DFT code", "energy_above_hull_meV_per_atom": 67, "magnetic_order": "ferromagnetic", "kind_of_order_is_decided_in_this_method": false}, "notes_on_the_results": {"notes": ["Within 1.5 eV of the Fermi level the density of states, per eV and atom and averaged over about 0.1 eV, is highest (1.42) at the lower end of that range. Within 1.5 eV of the Fermi level it is lowest (0.39) at +0.15 eV.", "The remaining notes are on the crystal's structure and ground state.", "The magnetic order is undecided, since the lowest states are too close to rank with confidence. DFT often gives a metal weak moments that the real one lacks, so this one's may not be real."]}, "run_times": {"this_property": ["Our DFT code, r²SCAN single point with density of states (8 atoms, 9×9×9 k-mesh, 17×17×17 k-mesh for the density of states, spin-polarised): 69 s on 16 vCPUs (AMD EPYC)."]}}